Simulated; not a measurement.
{"formula": "KYP4O12", "space_group": "P2_1", "property": "band gap", "method": {"name": "HSE06, without phonons or spin–orbit coupling, but for the values that name the coupling", "program": "dft"}, "notes": ["Coordinates of k are in the reciprocal axes of the conventional cell."], "structure": {"cell": {"a": 7.238, "b": 8.316, "c": 7.862, "beta": 91.64}, "sites": [["K", "2a", 0.233, -0.0131, 0.2804], ["Y", "2a", 0.2628, 0.3018, 0.7572], ["P", "2a", 0.0635, 0.9264, 0.905], ["P", "2a", 0.115, 0.5541, 0.401], ["P", "2a", 0.4014, 0.719, 0.9029], ["P", "2a", 0.4973, 0.4526, 0.3802], ["O", "2a", 0.0252, 0.709, 0.3532], ["O", "2a", 0.0355, 0.4136, 0.2793], ["O", "2a", 0.0751, 0.3984, 0.9618], ["O", "2a", 0.1103, 0.4977, 0.58], ["O", "2a", 0.18, 0.0725, 0.9281], ["O", "2a", 0.1889, 0.7692, 0.8913], ["O", "2a", 0.3235, 0.5659, 0.3421], ["O", "2a", 0.3337, 0.0548, 0.6151], ["O", "2a", 0.4137, 0.5563, 0.8265], ["O", "2a", 0.4648, 0.352, 0.5334], ["O", "2a", 0.4752, 0.7479, 0.0791], ["O", "2a", 0.4899, 0.3438, 0.2137]], "relaxed_in": "r²SCAN", "starting_structure": "a measured one from the Crystallography Open Database"}, "values": {"band_gap_eV": 7.44, "gap_type": "indirect", "valence_top_at": "zone-boundary point k = (0.5, 0, −0.5)", "conduction_bottom_at": "Γ", "least_direct_gap_eV": 7.47, "least_direct_gap_at": "Γ", "band_gap_with_spin_orbit_eV": 7.44}, "ground_state": {"method": "r²SCAN", "program": "dft", "energy_above_hull_meV_per_atom": 0, "band_gap_eV": 6.25, "magnetic_order": "none"}, "notes_on_the_results": {"notes": ["Spin–orbit coupling doesn't change the gap in r²SCAN on this structure, and so is taken not to change HSE06's."], "on_the_method": {"known_error": "In our tests on 19 crystals other than halides to which it gave over 6 eV, HSE06 missed the measured gap, mostly an edge of absorption, by 0.65 eV on average, and was usually too narrow."}}, "run_times": {"this_property": ["HSE06 single point with band energies (36 atoms, 16 k-points, bands at 4 k-points): 63 s on 16 vCPUs (AMD EPYC).", "r²SCAN+SOC single point with band energies (36 atoms, 24 k-points, with a search for the band edges over many further k-points): 2.9 min on 16 vCPUs (AMD EPYC).", "Together these used 63 vCPU-minutes.", "Of these, the runs added for a study of the band edges with spin–orbit coupling (methods run: r²SCAN+SOC) used 46 vCPU-minutes.", "A calculation may also rest on runs that weren't added for it."]}}